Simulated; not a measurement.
{"formula": "Ba2BiInSe5", "space_group": "Cmc2_1", "property": "point defect", "of": {"defect": "Bi vacancy"}, "method": {"name": "HSE06 supercell at one k-point, with the atoms held where r²SCAN+rVV10 left them after a search in PBEsol, and corrected for its size", "program": "VASP 6.6.1, with our DFT code for the band gap and the permittivities, and pydefect 0.10.1 for the correction", "known_error": "This sort of defect wasn't checked systematically, but donors' levels deeper than 0.1 eV were 0.3 eV from measured ones on average, and anion vacancies' 0.5 eV; it binds localised holes less deeply than our study in r²SCAN, by up to 2 eV in the widest gaps."}, "notes": ["Charges from +3 to −3 were calculated, in a supercell of 54 atoms whose images lie 11.5 Å apart. There, at one mean-value k-point, away from Γ, VASP relaxed 49 defect structures with PBEsol, and then, with r²SCAN+rVV10, the best at each charge that the defect held. A relaxation stops, often at its first step in the second functional, once it is predicted to gain under 4 meV more in the first or 8 meV in the second, and that gain is counted. One that runs out of steps may have up to 50 meV left. The size correction (after Kumagai and Oba) uses a static permittivity of 16 to 37 by axis.", "Only the nearest neighbours are listed, so longer bonds may be left out."], "caution": "Some of these results are doubtful; see the notes after them.", "structure": {"cell": {"a": 4.325, "b": 19.093, "c": 13.23}, "sites": [["Ba", "4a", 0, 0.1134, 0], ["Ba", "4a", 0, 0.129, 0.3735], ["Bi", "4a", 0, 0.2163, 0.6632], ["In", "4a", 0, 0.442, 0.2438], ["Se", "4a", 0, 0.045, 0.6322], ["Se", "4a", 0, 0.2847, 0.0177], ["Se", "4a", 0, 0.3125, 0.32], ["Se", "4a", 0, 0.3585, 0.6843], ["Se", "4a", 0, 0.4957, 0.914]], "relaxed_in": "r²SCAN+rVV10", "starting_structure": "a measured one from the Crystallography Open Database"}, "values": {"host_band_gap_eV": 1.78, "stable_charges": [3, 1, -1, -3], "further_charges_may_be_stable": true, "transition_levels": [{"charges": "+3/+1", "above_valence_band_eV": 0.24, "below_conduction_band_eV": 1.54}, {"charges": "+1/-1", "above_valence_band_eV": 0.94, "below_conduction_band_eV": 0.84}, {"charges": "-1/-3", "above_valence_band_eV": 1.03, "below_conduction_band_eV": 0.75}]}, "ground_state": {"method": "r²SCAN+rVV10", "program": "our DFT code", "energy_above_hull_meV_per_atom": 0, "magnetic_order": "none"}, "notes_on_the_results": {"notes": ["VASP then ran HSE06 on six of the defect's structures and on the perfect cell, with the atoms held. Those are the states that were stable in r²SCAN or might become so, and the hybrid hasn't tested any other charge. The valence-band top is the perfect cell's highest level, moved by r²SCAN's step from its k-point to the true top, and the gap of 1.8 eV is HSE06's by our DFT code. These values leave out spin–orbit coupling, which narrows the ground state's gap by 0.10 eV.", "A hybrid can put a charge's structures and spins in another order than r²SCAN+rVV10 does, and tends to favour bonds between anions. So any other one that r²SCAN+rVV10 had relaxed was to be repeated too, if by r²SCAN+rVV10's differences of energy it would come within 0.2 eV of being stable in HSE06, within 0.5 eV at a charge that HSE06 hadn't yet run, or within 0.8 eV where it has more such bonds than r²SCAN+rVV10's choice. That added four runs, at a charge of +3, +1 and −1. For the charge of +3, a state with one fewer such bond lies 0.14 eV below the first one that HSE06 ran, and takes its place. r²SCAN+rVV10 had put it 0.09 eV above its own choice. For the charge of +1, another structure lies 0.07 eV below the first one that HSE06 ran, and takes its place. r²SCAN+rVV10 had put it about as low as its own choice. Two further states at a charge of +2 and 0 were left out, since r²SCAN+rVV10 holds their carriers only loosely. One of them may be stable all the same.", "As the Fermi level rises through the gap, the defect's charge goes from +3 to +1, then −1, then −3. (+3/+1) lies 0.24 eV above the valence-band top and 1.54 eV below the conduction-band bottom. It takes more than one electron at once, and there the charge +2 lies at most 0.24 eV higher (which is what a free hole adds to the charge of +1), so the size of any negative U isn't known. (+1/−1) lies 0.94 eV above the valence-band top and 0.84 eV below the conduction-band bottom. It takes more than one electron at once (negative U), and there the charge 0 lies 0.83 eV higher by a hydrogen-like estimate. (−1/−3) lies 1.03 eV above the valence-band top and 0.75 eV below the conduction-band bottom. It takes more than one electron at once (negative U), and there the charge −2 lies 0.39 eV higher.", "Counting from the valence-band top, the study from r²SCAN+rVV10's energies, in the same gap, has (+3/+1) at 0.11 eV; (+1/−2) unsettled at 0.86 eV; (−2/−3) at 0.93 eV. That study's energy at a charge of −2 isn't plain r²SCAN's, whose self-interaction tends to spread a carrier. The trapped hole's energy is taken from its orbital, as calculated in the same structure without that carrier.", "At a charge of −3, its 6 nearest Se (at first 2.73 to 3.30 Å away) move by 0.1 to 0.6 Å outwards. At a charge of −1, one Se atom nearby moves 1.5 Å towards the site, and then has 1 Se at 2.39 Å and 1 In at 2.70 Å. At a charge of +1, one Se atom nearby moves 2.6 Å, into the empty site, and then has 2 Se at 2.41 Å. At a charge of +3, one Se atom nearby moves 2.1 Å towards the site, and then has 2 Se at 2.38 Å, while one other Se atom moves 1.2 Å towards the site, and 5 atoms have between them formed 3 Se–Se bonds of 2.37 to 2.40 Å.", "With self-interaction taken out, the study in r²SCAN traps a hole 0.93 eV from the valence-band top, at a charge of −2. Methods can differ by half an eV or more on such a carrier, even on one structure.", "At a charge of +1 and −1 at least one starting structure didn't settle, or rearranged the whole cell, and is left out. At a charge of −1 or above, the vacancy's holes can bond the anions around it in many ways. So further starting structures brought those anions together, or moved one towards the empty site. The most promising new structures, if any, were also relaxed in r²SCAN+rVV10, and count where it finds them clearly lower. A still lower one isn't ruled out. That near the valence-band top, and at so high a charge, (+3/+1) may not lie in the gap at all, given the error of the correction for the cell's size.", "The remaining notes are on the crystal's structure and ground state.", "Spin–orbit coupling narrows the gap in r²SCAN+rVV10 little, if at all. In our tests on such compounds of Pb, Bi or Po, that gap was typically 20 to 30% narrower than HSE06's, which may itself be too wide."]}, "run_times": {"this_property": ["Our DFT code, r²SCAN single point, 2 runs (18 atoms): 53 s (20 k-points) and 2.5 min (80 k-points) on 4 vCPUs (Intel Xeon).", "Our DFT code, r²SCAN single point with band energies (18 atoms, 20 k-points, bands at 48 k-points): 37 s on 16 vCPUs (AMD EPYC).", "Our DFT code, r²SCAN single point with band energies, 3 runs (18 atoms): from 70 s (20 k-points, bands at 6 k-points) to 82 s (60 k-points, bands at 4 k-points) on 4 vCPUs (Intel Xeon), summing to 3.9 min.", "Our DFT code, HSE06 single point with band energies (18 atoms, 24 k-points, bands at 1 k-point): 3.5 min on 32 vCPUs (AMD EPYC).", "Our DFT code, r²SCAN DFPT Γ-point phonons, permittivity and Born charges with their ground state (18 atoms, 40 k-points, further k-points of its own for the field's response): 18 min on 4 vCPUs (Intel Xeon 6975P-C).", "pydefect, finite-size charge corrections, 75 runs: 2 to 6 s each on 4 vCPUs, summing to 3.7 min.", "Its runs, timed or not, include those on the perfect crystal, and the semilocal search for the defect's structures."]}}